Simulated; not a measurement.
{"formula": "Sm2EuBeO5", "space_group": "P2_1/c", "property": "Mössbauer parameters", "of": {"nucleus": "151Eu"}, "method": {"name": "r²SCAN", "program": "our DFT code", "known_error": "In our tests its isomer shifts missed 26 measured ones by 1.3 mm/s on average, of a range of 14."}, "notes": ["The parameters are for atoms at rest. Velocities are for the γ ray of 21.54 keV. The coupling is eQVzz, for the ground level's tabulated quadrupole moment Q of +903 mb (Stone, IAEA, INDC(NDS)-0833, 2021).", "Spin–orbit coupling is left out, which can move the gradients at and beside Eu. In our tests it moved some heavy elements' by next to nothing, and Bi's in Bi₂Se₃ by over half.", "The gradients are those of the magnetic state, whose order, uneven filling of the orbitals or slight distortion can give a site a gradient or an asymmetry that the structure's symmetry forbids.", "The remaining notes are on the crystal's structure and ground state.", "Sm is calculated as trivalent, with its 4f electrons held in the core, so their moment and levels are left out. Its PAW file is pslibrary's, regenerated with an added f projector that was set by agreement with VASP.", "r²SCAN can make the volume of a compound of divalent Eu 5% too small. Sm's empty 4f level may really lie below the conduction band, and narrow the gap.", "r²SCAN puts europium's filled 4f states too high, so the real gap may be much wider than r²SCAN's.", "r²SCAN can choose the wrong magnetic order, or give one to a crystal that really has none."], "caution": "The crystal's structure or ground state is in some doubt; see the notes after the results.", "values": {"sites": {"Eu": {"isomer_shift_mm_per_s": -11.9, "quadrupole_coupling_mm_per_s": 11.32, "Vzz_1e21_V_per_m2": 9.0, "asymmetry": 0.2, "Vzz_axis": "at 88° to its shortest bond (to O)"}}}, "structure": {"cell": {"a": 7.189, "b": 6.499, "c": 9.44, "beta": 90.3}, "sites": [["Sm", "4e", 0.0233, 0.083, 0.1752], ["Sm", "4e", 0.2507, 0.5963, 0.0236], ["Eu", "4e", 0.4791, 0.0813, 0.1722], ["Be", "4e", 0.2462, 0.1919, 0.9], ["O", "4e", 0.0576, 0.1848, 0.4325], ["O", "4e", 0.2271, 0.6665, 0.7776], ["O", "4e", 0.2322, 0.133, 0.7258], ["O", "4e", 0.2326, 0.5223, 0.4901], ["O", "4e", 0.4394, 0.1937, 0.4334]], "relaxed_in": "r²SCAN", "starting_structure": "a measured one from the Crystallography Open Database"}, "ground_state": {"method": "r²SCAN", "program": "our DFT code", "energy_above_hull_meV_per_atom": 0, "magnetic_order_without_the_4f_moments_of_Sm": "ferromagnetic", "kind_of_order_is_decided_in_this_method": false}, "notes_on_the_results": {"notes": ["No hyperfine field is given, since in our tests at Eu and Gd its contact part was 3 to 8 times the whole measured field.", "The isomer shift is against EuF₃, from the density at the nucleus by a straight line that is fitted to the measured shifts of 26 sites. It spreads the shifts of Eu(II) about half as widely again as they are measured. For Eu(III) it has held only in oxides and a fluoride. Beside Cl and Br, r²SCAN left that ion partly divalent, and its shift 4 mm/s too low. We haven't compared this nucleus's calculated couplings with measured ones. Any hyperfine field from the 4f moments of Sm is left out.", "The remaining notes are on the crystal's structure and ground state.", "The magnetic order is undecided, since the lowest states are too close to rank with confidence.", "The gap depends on the order: in r²SCAN and on the same k-points, another state, with opposed spins and no net moment, has a gap that is 0.11 eV wider."]}, "run_times": {"this_property": ["Our DFT code, r²SCAN single point with electric field gradients (36 atoms, 96 k-points, spin-polarised): 76 s on 16 vCPUs (AMD EPYC)."]}}